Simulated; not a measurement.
{"formula": "In2GeS", "space_group": "I-42d", "property": "vacancy", "of": {"defect": "In vacancy", "charge": 0}, "method": {"name": "r²SCAN+rVV10 supercell, relaxed in a fixed cell", "program": "dft", "known_error": "In 25 pure metals the vacancy's energy was 0.3 eV from the measured one on average and up to 1.1 eV off, and five vacancies other than O's in compounds with a gap were 0.2 to 1.1 eV too low; no alloy or metallic compound was checked, and of magnetic compounds only two oxides, whose O vacancies were 0.3 and 0.9 eV too high."}, "notes": ["It is in a supercell of 64 atoms that repeats every 12.0 Å.", "This functional tends to spread holes that may really be localised, with a distortion and a deep level, and no starting structure was made to localise a single one.", "Only the neutral defect was calculated, though in a crystal with a gap a charged one may cost less."], "caution": "Some of these results are doubtful; see the notes after them.", "values": {"formation_energy_with_its_atom_put_in_its_element_eV": 2.31, "the_same_with_no_atom_moved_eV": 3.37, "element_as": "fcc In (space group Fm-3m)", "change_of_net_moment_muB": null}, "structure": {"cell": {"a": 5.979, "c": 12.264}, "sites": [["In", "8d", 0.2425, 0.25, 0.125], ["Ge", "4a", 0, 0, 0], ["S", "4b", 0, 0, 0.5]], "relaxed_in": "r²SCAN+rVV10", "starting_structure": "a calculated one from the Alexandria database"}, "ground_state": {"method": "r²SCAN+rVV10", "program": "dft", "energy_above_hull_meV_per_atom": 33, "magnetic_order": "none"}, "notes_on_the_results": {"notes": ["Relaxing moves the nearest atoms: 2 Ge by 0.63 Å inwards; 2 S by 0.04 Å outwards. The only distance that shortens by 0.4 Å or more, to under 3.6 Å, is Ge–Ge, from 4.28 to 2.57 Å. Further out, 2 In move by 0.9 Å.", "It has no moment in this cell, where both spins share an odd number of electrons equally, though a lone vacancy would have at least one unpaired. The crystal's gap in r²SCAN+rVV10 is 0.40 eV, and the vacancy leaves 1.0 holes in the valence band or near it.", "A learned potential (PET-OMat) gave DFT its first guess, and found no other low minimum by pushing the atoms around this vacancy. From the undistorted crystal, DFT reached the same energy.", "The crystal lies above a mixture that has elemental In, so In's chemical potential in it may be above the element's, which would raise the energy by as much.", "The remaining notes are on the crystal's structure and ground state.", "In r²SCAN+rVV10, a gap as narrow as this crystal's is often half the real one, or less."]}, "run_times": {"this_property": ["The learned potential PET-OMat, relaxations of a supercell with a vacancy (63 atoms, 1 defect position): 34 s on 16 vCPUs (AMD EPYC).", "r²SCAN+rVV10 relaxation in a fixed cell, 3 runs (9 k-points): from 66 s (64 atoms, 8 steps) to 2.0 min (63 atoms, 11 steps) on 16 vCPUs (AMD EPYC), summing to 4.6 min.", "r²SCAN+rVV10 single point, 6 runs (63 atoms): from 29 s (9 k-points) to 69 s (32 k-points) on 16 vCPUs (AMD EPYC), summing to 5.1 min.", "r²SCAN+rVV10 single point, 2 runs (8 atoms): 8 s (72 k-points) and 11 s (256 k-points) on 4 vCPUs (AMD EPYC).", "Together these used 2.8 vCPU-hours.", "Its runs, timed or not, include those on the perfect crystal, but not any shared ones behind its element's energy."]}}